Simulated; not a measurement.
{"formula": "SrSe", "space_group": "P6_3/mmc", "property": "refractive index and optical absorption", "method": {"name": "r²SCAN+rVV10 by independent particles, moved to HSE06's gap, without excitons, local fields, phonons or spin–orbit coupling", "program": "dft", "known_error": "In our tests on 54 crystals with direct gaps over 1.2 eV, it missed the refractive index measured below the gap by 3% on average, while Abbe numbers were about a quarter too high, and absorption near the edge was often only half the measured."}, "notes": ["The onsets share the error of HSE06's gap. In our tests on 150 semiconductors to which it gave 1 to 4 eV, HSE06 missed the measured gap by 0.3 eV on average, and was up to about 1 eV too narrow in ionic ones.", "The remaining notes are on the crystal's structure and ground state.", "The gap in r²SCAN+rVV10 is typically 20 to 30% too narrow, by our tests."], "caution": "Some of these results are doubtful; see the notes after them.", "structure": {"cell": {"a": 4.329, "c": 7.586}, "sites": [["Sr", "2a", 0, 0, 0], ["Se", "2c", "1/3", "2/3", 0.25]], "relaxed_in": "r²SCAN+rVV10", "starting_structure": "a calculated one from the Alexandria database"}, "values": {"refractive_index_at_long_wavelengths": 2.16, "electronic_permittivity": 4.67, "refractive_index_at_589_nm": 2.26, "refractive_index_at_589_nm_by_polarisation": {"across c": 2.25, "along c": 2.29}, "birefringence_at_long_wavelengths": 0.037, "birefringence_at_589_nm": 0.037, "abbe_number": 16, "onset_of_direct_absorption_at_1_per_μm_eV": 3.78, "onset_above_band_gap_eV": 0.49, "onset_of_direct_absorption_at_10_per_μm_eV": 3.95, "direct_absorption_at_589_nm_per_μm": 0, "efficiency_of_an_ideal_solar_cell_0.5_μm_thick_by_direct_absorption_percent": 0.3}, "measured": ["Measured on SrSe (rock-salt, Fm-3m): electronic permittivity 4.8.", "Measured on SrSe (rock-salt, Fm-3m): electronic permittivity 4.9.", "Measured on SrSe (rock salt (B1), Fm-3m): electronic permittivity 4.33.", "Measured on SrSe (Fm-3m): refractive index 2.19 (at 656 nm).", "Measured on SrSe (Fm-3m): refractive index 2.22 (at 589 nm)."], "ground_state": {"method": "r²SCAN+rVV10", "program": "dft", "energy_above_hull_meV_per_atom": 96, "magnetic_order": "none"}, "notes_on_the_results": {"notes": ["Every transition is moved up by 0.50 eV, which makes the least direct gap 3.44 eV, as in HSE06. The band gap in HSE06 is 3.29 eV, and without phonons nothing is absorbed between the two.", "The transition across r²SCAN+rVV10's least direct gap, at Γ, is weak: its Kane energy 2|p|²/m is 0.02 eV, as a mean over polarisations (0.03 across c and 0.00 along c). That is summed over the 2 transitions within about 0.03 eV of the lowest. The first transition at that point whose mean Kane energy is 1 eV or more lies 0.33 eV higher.", "Direct absorption that is under 1 per μm, but can still matter in a thick piece, begins at the least direct gap of 3.44 eV.", "Some polarisation reaches 1 per μm at 3.75 eV, and at 3.84 eV all of them do, a spread of 0.10 eV. By axis, it is first reached at 3.84 eV across c and 3.75 eV along c.", "Up to 10 eV, the mean ε₂, smoothed by 0.1 eV, has a peak of 7.7 at 6.0 eV.", "Spin–orbit coupling, which is left out, narrows the least direct gap by 0.15 eV, and may move the onsets by as much.", "The remaining notes are on the crystal's structure and ground state.", "The crystal lies 96 meV per atom above another structure of this formula, a measured one (COD 9008729) in space group Fm-3m."]}, "run_times": {"this_property": ["HSE06 single point with band energies (4 atoms, 81 k-points, bands at 1 k-point): 12 s on 16 vCPUs (AMD EPYC).", "r²SCAN+rVV10 single point with independent-particle optics (4 atoms, 196 k-points, 59 bands, k·p interpolation between the k-points): 23 s on 4 vCPUs (AMD EPYC).", "r²SCAN+rVV10 single point with independent-particle optics (4 atoms, 196 k-points, 1 k-point for the optics, 20 empty bands): 8 s on 4 vCPUs (AMD EPYC).", "Together these used 5.3 vCPU-minutes."]}}